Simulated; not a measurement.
{"formula": "Sc2Pd", "space_group": "Fd-3m", "property": "plasma frequency and Fermi velocity", "method": {"name": "r²SCAN", "program": "The DFT code and BoltzTraP2 26.3.1", "known_error": "In our tests on 28 metals, its plasma frequencies missed the measured ones by 13% in the median and were mostly too high, most of all in the magnets Fe and FeSn, at 1.7 and 2.6 times the measured."}, "notes": ["BoltzTraP2 interpolated the bands from 56 irreducible k-points. The sums over the Fermi surface are at 300 K, without spin–orbit coupling. The plasma frequency is Drude's, unscreened. All electrons are taken to have one mean free path λ, which isn't calculated. Correlations that make electrons heavier are left out."], "caution": "The crystal's structure or ground state is in some doubt; see the notes after the results.", "structure": {"origin_choice": 2, "cell": {"a": 12.447}, "sites": [["Sc", "16c", 0, 0, 0], ["Sc", "48f", 0.441, 0.125, 0.125], ["Pd", "32e", 0.2145, 0.2145, 0.2145]], "relaxed_in": "r²SCAN", "starting_structure": "a calculated one from the Materials Project"}, "values": {"plasma_frequency_eV": 0.91, "rms_fermi_velocity_1e5_m_per_s": 0.95, "resistivity_times_mean_free_path_1e-16_ohm_m2": 61.9}, "ground_state": {"method": "r²SCAN", "program": "dft", "energy_above_hull_meV_per_atom": 0, "magnetic_order": "none"}, "notes_on_the_results": {"notes": ["On their own k-mesh, these sums have 0.70 states per eV and atom at the Fermi level.", "The remaining notes are on the crystal's structure and ground state.", "Learned potentials relaxed some other structures of this formula and put them higher, and DFT didn't calculate them, so one may still be lower."]}, "run_times": {"this_property": ["r²SCAN single point with band energies, 5 runs (24 atoms, 5×5×5 k-mesh): from 15 s (bands at 22 k-points) to 67 s (bands at 320 k-points) on 16 vCPUs (AMD EPYC), summing to 3.0 min.", "BoltzTraP2, band interpolation and Boltzmann transport, 3 runs (24 atoms, 13 bands): from 4 s (16 irreducible k-points) to 4 s (56 irreducible k-points) on 4 vCPUs (AMD EPYC), summing to 12 s.", "Together these used 49 vCPU-minutes."]}}